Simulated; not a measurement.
{"formula": "SrIrSn2Ge", "space_group": "I4mm", "property": "orbital make-up of the electronic states", "method": {"name": "r²SCAN, with Löwdin's projections of the states", "program": "our DFT code", "known_error": "In our tests on 61 crystals, our DFT code and VASP agreed within 0.05 eV on a centre and 1 point on a share nine times in ten, but another choice of orbitals often changes a share by 10 to 60% of itself, and typically moves a centre by 0.1 eV, or by 0.3 for an early metal's d and 0.7 for a metal's p."}, "notes": ["Our DFT code projects the states on free atoms' orbitals, made orthogonal by Löwdin's method, and our own script averages over energy, so counts and shares are approximate.", "A shell's centre is the mean energy of the middle 80% of its filled states, over all its element's atoms, and its marks are the means around their 10% and 90% points. Its count includes its share of the bonds, so a formally empty shell has one too.", "Energies are from the Fermi level, and states are counted down to −12 eV, or −17 for Sn 5s, Sn 5p, Ge 4s and Ge 4p. A shell may have gaps between its marks, so its centre is a mean and needn't be a level. Weight in a distant band can pull a mark far out, and the centre too.", "Densities of states are of both spins, and are converged to about 5%, except beside narrow peaks and in dips. Those at the Fermi level are averaged over about 0.1 eV, so beside a steep edge they take in its tail.", "The rest of the states lies in shells that aren't named, such as most elements' outer s, or in no orbital, as between the atoms. Most metals' empty p shells aren't projected on, so their neighbours' counts and shares take in part of that weight.", "The empty d shell of Sr is projected on for the shares, and not for the counts.", "The d shell of Sr is wide enough to take in part of the neighbours' states, so its weight at the Fermi level can be too high.", "These states are calculated without spin–orbit coupling, which would split Ir 5d and Sn 5p."], "structure": {"cell": {"a": 4.714, "c": 10.757}, "sites": [["Sr", "2a", 0, 0, 0], ["Ir", "2a", 0, 0, 0.3542], ["Sn", "4b", 0, 0.5, 0.2436], ["Ge", "2a", 0, 0, 0.5735]], "relaxed_in": "r²SCAN", "starting_structure": "a calculated one from the Open Quantum Materials Database"}, "values": {"filled_shells": {"Ir 5d": {"electrons_per_atom": 8.2, "centre_eV": -2.78, "lower_mark_eV": -4.7, "upper_mark_eV": -1.1}, "Sn 5s": {"electrons_per_atom": 1.5, "centre_eV": -7.25, "lower_mark_eV": -10.2, "upper_mark_eV": -1.9}, "Sn 5p": {"electrons_per_atom": 2.7, "centre_eV": -3.16, "lower_mark_eV": -7.7, "upper_mark_eV": -0.5}, "Ge 4s": {"electrons_per_atom": 1.6, "centre_eV": -8.39, "lower_mark_eV": -10.4, "upper_mark_eV": -3.5}, "Ge 4p": {"electrons_per_atom": 3.0, "centre_eV": -2.87, "lower_mark_eV": -6.7, "upper_mark_eV": -0.7}}, "states_at_the_fermi_level_per_eV_per_atom": 0.38, "mean_states_per_eV_per_atom_in_ranges_from_the_fermi_level": {"−1.5 to 0 eV": 0.53, "−0.3 to 0 eV": 0.46, "0 to 0.3 eV": 0.34, "0 to 1.5 eV": 0.28}, "shares_at_the_fermi_level_percent": {"Sn 5p": 29, "Ir 5d": 21, "Ge 4p": 21, "Sr 4d": 13, "Sn 5s": 7, "Ge 4s": 2, "the rest": 7}, "states_at_the_fermi_level_per_eV_per_atom_of_its_element": {"Sr 4d": 0.26, "Ir 5d": 0.4, "Sn 5s": 0.068, "Sn 5p": 0.28, "Ge 4s": 0.037, "Ge 4p": 0.4}}, "ground_state": {"method": "r²SCAN", "program": "our DFT code", "energy_above_hull_meV_per_atom": 9, "magnetic_order": "none"}, "notes_on_the_results": {"notes": ["Within 1.5 eV of the Fermi level the density of states, per eV and atom and averaged over about 0.1 eV, is highest (0.60) at −0.80 eV. Within 1.5 eV of the Fermi level it is lowest (0.22) at +1.45 eV."]}, "run_times": {"this_property": ["Our DFT code, r²SCAN single point with density of states, 2 runs (5 atoms, 8×8×8 k-mesh, 15×15×15 k-mesh for the density of states): 62 s each on 4 vCPUs (AMD EPYC).", "Of these, the runs added for the analysis of the shells (methods run: r²SCAN) used 4.1 vCPU-minutes.", "Of these, the runs added for the analysis of the Fermi level (methods run: r²SCAN) used 4.1 vCPU-minutes.", "A calculation may also rest on runs that weren't added for it."]}}